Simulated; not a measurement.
{"formula": "Y2IrAgC", "space_group": "P4/mmm", "property": "orbital make-up of the electronic states", "method": {"name": "r²SCAN, with Löwdin's projections of the states", "program": "our DFT code", "known_error": "In our tests on 61 crystals, our DFT code and VASP agreed within 0.05 eV on a centre and 1 point on a share nine times in ten, but another choice of orbitals often changes a share by 10 to 60% of itself, and typically moves a centre by 0.1 eV, or by 0.3 for an early metal's d and 0.7 for a metal's p."}, "notes": ["Our DFT code projects the states on free atoms' orbitals, made orthogonal by Löwdin's method, and our own script averages over energy, so counts and shares are approximate.", "A shell's centre is the mean energy of the middle 80% of its filled states, over all its element's atoms, and its marks are the means around their 10% and 90% points. Its count includes its share of the bonds, so a formally empty shell has one too.", "Energies are from the Fermi level, and states are counted down to −12 eV, or −17 for Y 4d and C 2p. A shell may have gaps between its marks, so its centre is a mean and needn't be a level. Weight in a distant band can pull a mark far out, and the centre too.", "Densities of states are of both spins, and are converged to about 5%, except beside narrow peaks and in dips. Those at the Fermi level are averaged over about 0.1 eV, so beside a steep edge they take in its tail.", "The rest of the states lies in shells that aren't named, such as most elements' outer s, or in no orbital, as between the atoms. Most metals' empty p shells aren't projected on, so their neighbours' counts and shares take in part of that weight.", "The d shell of Y is wide enough to take in part of the neighbours' states, so its weight in the filled states and at the Fermi level can be too high.", "These states are calculated without spin–orbit coupling, which would split Ir 5d."], "values": {"filled_shells": {"Y 4d": {"electrons_per_atom": 2.1, "centre_eV": -2.65, "lower_mark_eV": -6.6, "upper_mark_eV": -0.5}, "Ir 5d": {"electrons_per_atom": 7.5, "centre_eV": -3.34, "lower_mark_eV": -5.7, "upper_mark_eV": -1.7}, "Ag 4d": {"electrons_per_atom": 9.8, "centre_eV": -5.14, "lower_mark_eV": -5.4, "upper_mark_eV": -4.6}, "C 2p": {"electrons_per_atom": 3.4, "centre_eV": -4.2, "lower_mark_eV": -6.7, "upper_mark_eV": -1.5}}, "states_at_the_fermi_level_per_eV_per_atom": 0.29, "mean_states_per_eV_per_atom_in_ranges_from_the_fermi_level": {"−1.5 to 0 eV": 0.4, "−0.3 to 0 eV": 0.32, "0 to 0.3 eV": 0.25, "0 to 1.5 eV": 0.57}, "shares_at_the_fermi_level_percent": {"Y 4d": 50, "Ir 5d": 14, "C 2p": 5, "Ag 4d": 2, "the rest": 29}, "states_at_the_fermi_level_per_eV_per_atom_of_its_element": {"Y 4d": 0.36, "Ir 5d": 0.21, "Ag 4d": 0.03, "C 2p": 0.071}}, "structure": {"cell": {"a": 5.016, "c": 3.849}, "sites": [["Y", "2e", 0, 0.5, 0.5], ["Ir", "1a", 0, 0, 0], ["Ag", "1c", 0.5, 0.5, 0], ["C", "1b", 0, 0, 0.5]], "relaxed_in": "r²SCAN", "starting_structure": "a calculated one from the Open Quantum Materials Database"}, "ground_state": {"method": "r²SCAN", "program": "our DFT code", "energy_above_hull_meV_per_atom": 0, "magnetic_order": "none"}, "notes_on_the_results": {"notes": ["Within 1.5 eV of the Fermi level the density of states, per eV and atom and averaged over about 0.1 eV, is highest (0.91) at the upper end of that range. Within 1.5 eV of the Fermi level it is lowest (0.24) at +0.20 eV."]}, "run_times": {"this_property": ["Our DFT code, r²SCAN single point with density of states (5 atoms, 441 k-points, 2,873-point k-mesh for the density of states): 20 s on 4 vCPUs (AMD EPYC)."]}}